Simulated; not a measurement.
{"material": "amorphous As₂₀Ge₁₄Se₆₆", "nominal_atomic_percent": {"As": 20.0, "Ge": 14.0, "Se": 66.0}, "how_its_cells_were_made": "A learned potential (a NEP) cooled 6 melts of about 100 atoms (starting temperature 1200 K) at 0.7 K/ps, under 0.3 GPa, and another, PET-MAD, annealed them. VASP, in r²SCAN+rVV10 without spin, then relaxed each glass's atoms and volume at 0 K. The melts were cooled under a load, which was chosen to bring six trial glasses near their measured densities. So fast a quench leaves more disorder than a real glass has, and the composition may really crystallise or unmix.", "cell": "Number 4 of 6. One cell's values scatter about the glass's.", "atoms_in_the_cell": {"As": 20, "Ge": 14, "Se": 66}, "structure": {"method": "A learned potential's quench, last relaxed in r²SCAN+rVV10 by our DFT code.", "cubic_cell_side_angstrom": 14.45, "positions_angstrom": {"As": [[0.69, 6.52, 0.19], [7.74, 14.21, 3.14], [4.42, 13.32, 0.19], [14.06, 5.94, 2.48], [4.42, 0.33, 9.94], [9.92, 3.64, 0.16], [11.55, 8.69, 3.42], [7.84, 6.73, 8.58], [3.04, 14.0, 12.66], [13.33, 5.28, 11.43], [12.27, 12.27, 2.85], [0.43, 11.52, 7.73], [12.65, 1.85, 13.81], [10.89, 13.05, 0.89], [8.79, 11.14, 12.94], [7.28, 13.81, 11.06], [10.37, 11.61, 11.1], [10.41, 4.38, 7.99], [2.51, 3.66, 11.01], [5.54, 4.97, 12.08]], "Ge": [[12.67, 1.83, 7.4], [7.06, 3.08, 2.93], [3.93, 11.96, 6.13], [5.64, 9.06, 4.49], [9.47, 13.38, 8.43], [8.96, 6.05, 12.15], [2.66, 10.68, 13.49], [8.71, 10.76, 3.47], [5.46, 6.31, 3.03], [3.67, 3.34, 4.02], [0.23, 8.48, 6.89], [0.33, 2.67, 4.77], [6.16, 13.85, 6.96], [0.31, 8.52, 11.79]], "Se": [[11.95, 3.06, 1.37], [13.28, 4.42, 5.19], [2.37, 1.58, 9.84], [5.38, 11.86, 8.03], [0.87, 2.51, 2.43], [7.51, 7.65, 13.16], [1.95, 13.09, 6.71], [12.95, 10.11, 2.02], [13.66, 10.48, 10.99], [6.33, 1.17, 1.7], [9.3, 7.52, 6.36], [7.97, 4.44, 8.1], [4.62, 4.44, 9.98], [5.57, 8.52, 2.16], [0.04, 4.53, 13.44], [3.38, 2.98, 13.24], [0.5, 7.91, 3.57], [3.07, 1.62, 2.49], [10.82, 10.93, 14.26], [1.26, 12.39, 12.64], [12.79, 0.37, 9.28], [0.59, 6.66, 10.32], [11.48, 9.48, 11.04], [1.47, 6.97, 5.51], [10.59, 11.77, 4.5], [9.31, 8.72, 2.45], [11.82, 13.07, 8.02], [13.64, 0.71, 5.54], [4.95, 11.33, 13.48], [9.68, 7.09, 10.07], [3.49, 9.94, 5.01], [5.84, 3.23, 4.95], [4.96, 13.71, 4.91], [8.44, 13.74, 6.33], [10.98, 8.96, 7.43], [9.23, 2.65, 3.8], [10.34, 2.21, 7.01], [2.75, 12.64, 1.84], [13.61, 4.0, 7.7], [2.62, 8.73, 12.21], [10.43, 5.59, 5.8], [5.67, 1.38, 8.14], [7.32, 10.47, 5.4], [9.06, 0.62, 10.02], [5.97, 7.25, 11.44], [10.77, 5.73, 13.59], [2.22, 10.39, 1.34], [1.73, 9.59, 8.4], [14.06, 10.42, 5.7], [7.79, 4.01, 11.91], [3.28, 5.38, 2.82], [8.2, 13.48, 13.26], [5.83, 1.15, 11.79], [12.73, 7.62, 8.14], [11.76, 6.59, 2.25], [10.42, 2.03, 12.9], [13.85, 3.24, 10.37], [8.79, 11.27, 9.28], [6.99, 5.1, 1.69], [7.62, 12.14, 1.85], [2.36, 3.02, 5.96], [1.72, 1.33, 13.56], [5.92, 6.82, 5.31], [12.9, 13.97, 14.36], [9.8, 0.83, 2.39], [13.51, 8.03, 13.75]]}}, "density": {"method": "The volume that VASP's r²SCAN+rVV10 gave after the learned potential's quench.", "known_error": "It was about 4% under the measured density in 32 chalcogenide glasses and films.", "g_per_cm3": 4.25}, "thermal_conductivity": {"method": "Calculated by the harmonic theory of Allen and Feldman, in r²SCAN+rVV10 without spin, by our plane-wave PAW DFT code. That relaxed the cell's atoms again at its volume, to 0.003 eV/Å, and found its force constants by perturbation theory, at 300 eV and Γ. They were interpolated to 4×4×4 wavevectors, with the long-ranged forces of the Born charges. A mode's diffusivity sums its couplings to the others by the heat flux, and we gave that sum's delta function a Gaussian's standard deviation of 0.39 meV, which is four spacings of the lower half of the modes. The modes have Bose–Einstein statistics, and the structure is frozen at every temperature. Anharmonicity, the long free paths of sound waves, any electrons' heat and a film's interfaces are left out.", "known_error": "It usually reads low, and it failed its check on changes. For about 35 chalcogenide glasses and films at room temperature, it gave a median of about 0.75 of the measured value, and 0.6 to 1.15 for eight in ten. Most bulk selenides read about 0.7, as did Ge₂Sb₂Te₅, the best-measured film, while one laboratory's films and two Te-rich glasses mostly read high. It followed the changes among bulk Ge–Ga–Se glasses, but among like tellurides it did worse than assuming none. Other temperatures are unchecked, and many such glasses soften or crystallise below 600 K.", "at_300_k_w_per_m_k": 0.139, "along_x_y_and_z_at_300_k_w_per_m_k": [0.145, 0.154, 0.118], "by_temperature_w_per_m_k": {"100 K": 0.124, "150 K": 0.132, "200 K": 0.136, "250 K": 0.138, "300 K": 0.139, "400 K": 0.14, "500 K": 0.141, "600 K": 0.141}}, "dielectric_response": {"method": "Perturbation theory in r²SCAN+rVV10 by our DFT code, on one shifted k-point, with the ions' part from the harmonic modes at Γ. One soft mode can dominate that part in a cell.", "known_error": "These weren't checked against measurements, and defect levels in a quenched cell's gap can inflate them. In 99 chalcogenide cells the electronic constant was a median 6% above that of a method in VASP, and the static one 9%. In this cell, the program warned that the k-points may be too few for this response.", "electronic_dielectric_constant": 7.2, "static_dielectric_constant": 9.91, "mean_born_charges_e": {"As": 1.45, "Ge": 2.44, "Se": -0.96}}, "run_times": ["r²SCAN+rVV10 relaxation, perturbation theory with a field and Allen–Feldman sums in our DFT code (100 atoms): 1,072 s on 16 vCPUs (AMD EPYC)."]}